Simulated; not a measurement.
{"step": "CH3OH* → CH3O* + H*", "face": "CoAl(110)", "about": "Part of a network of reactions for the thermal atomic layer deposition of CoAl on itself. The slab was cut from the crystal at rev-vdW-DF2's lattice (a = 2.839 Å), and is 6.2 Å thick, with its lowest 50% of atoms held and Al and Co outermost. It's the face that NiAl and RhAl have lowest in rev-vdW-DF2, and its surface energy is 5% above that of CoAl's own lowest, (210), at the middle of the film's range of chemical potentials. In rev-vdW-DF2's tests of this slab with Cl, CO and an adatom, a finer k-mesh than the energies' moved an energy of adsorption by up to 0.02 eV (0.8%), a wider cell (where the site was the same) by 0.006 eV (0.3%), and more held layers by 0.04 eV (1.9%), where the percentages are of those energies' mean size. The clean slab has no moment in rev-vdW-DF2, but r²SCAN+rVV10 has a magnetic state that is 41 meV an atom lower, which isn't used.", "method": "Plane-wave PAW DFT in our DFT code. rev-vdW-DF2 made the structures and vibrations, from starts that learned potentials proposed, and r²SCAN+rVV10, optB88-vdW and RPBE are single points on those structures. optB88-vdW is close kin to rev-vdW-DF2, so their agreement shows little, and RPBE has no dispersion, so it binds large fragments too weakly. A star marks what is adsorbed. Each fragment is alone in its cell on a clean face, where a film that grows is crowded and rough. Energies are electronic, with no zero-point energy unless they say so. The slab is Al32Co32, with its lowest 32 atoms held, in a cell of 0.91 nm² by 22.5 Å, with a dipole correction. Its k-mesh is 2×2 shifted for structures and 3×3 shifted for energies, which are extrapolated from a Gaussian smearing of 0.2 eV. Each energy had a search for lower electronic states. rev-vdW-DF2's also tested for a magnet, and the other methods have spin only where it found one. Wavenumbers are with the slab held still, so by the reduced mass the stretch of a bond to one of its atoms is too low, by up to about half where that atom is much the lighter. Reactants and products are each at their lowest found, and apart, from runs that aren't among those timed here. Free molecules and solids were relaxed in rev-vdW-DF2 too, in cells and meshes of their own, and each method has one cutoff for them and the slab. Atoms count as bonded within 1.22 times the sum of their covalent radii plus 0.1 Å, and hollows of different stacking aren't told apart.", "search": "The learned potential PET-MAD began 18 scans and 40 guesses with the bonds half made, and refined the lowest, which it also tried at 24 other places. Another learned potential climbed from 32 copies of the lowest tops. DFT tried 3 of the lowest paths, and a lower one may exist. Moves between sites and conformers are taken to be faster than the step. One calculator jumped between all these structures, which is the likely cause of any warning on its trajectory's energy.", "known_errors": ["Against 15 barriers of small molecules on Ru, Rh, Ir and NiAl, derived from measurements (three are those of functionals that match molecular beams, one of them RPBE), the mean absolute error was 0.41 eV (46% of the mean size) in rev-vdW-DF2, 0.50 (55%) in r²SCAN+rVV10, 0.35 (39%) in optB88-vdW and 0.16 (18%) in RPBE. On average rev-vdW-DF2 put the 7 from the gas 0.56 eV (77%) too low, the 5 splittings on the surface 0.29 eV (31%) too low and the 3 recombinations 0.28 eV (22%) too high. In rev-vdW-DF2, 29 differences between them of over 0.2 eV (0.87 on average) were 58% off, and 86% had the right sign. So rev-vdW-DF2 missed our pass mark (0.2 eV and 25%, with differences under 50% off and 85% right in sign). RPBE met it. Trends between faces are barely tested. No measured case had a halogen, a precursor or a large ligand, or was on Mo or a silicide.", "A random 162 steps were searched again on PET-MAD alone, about three times as hard and from another seed. In rev-vdW-DF2 its top was over 0.1 eV lower (about 14% of a typical barrier) in 24, and that much higher in 11. Only 10 of the lower ones were converged saddles that lead to the products, and those were at most 0.5 eV lower.", "As a test of the program alone, VASP made r²SCAN+rVV10 single points on the same structures for 1099 steps of smaller fragments without spin. Its barriers differed from our DFT code's by a mean 0.004 eV (0.6% of their mean size), and by at most 0.03."], "outcome": "The top is a saddle that was converged on DFT's forces, with a negative curvature along its mode. DFT relaxations from its two sides gave the structures before and after it. Those could stop at 0.05 eV/Å, so either may be a shelf and no true minimum.", "top_above_the_reactants_eV": {"rev-vdW-DF2": 0.44, "r²SCAN+rVV10": 0.38, "optB88-vdW": 0.49, "RPBE": 0.65, "range": "0.27 eV, 55% of their mean size (0.11 eV without RPBE)"}, "top_above_the_free_molecule_eV": {"rev-vdW-DF2": -0.18, "r²SCAN+rVV10": -0.27, "optB88-vdW": -0.17, "RPBE": 0.53, "range": "0.80 eV, 278% of their mean size (0.10 eV without RPBE)", "signs": "differ, but only by RPBE's"}, "reaction_energy_eV": {"rev-vdW-DF2": -1.27, "r²SCAN+rVV10": -1.55, "optB88-vdW": -1.25, "RPBE": -0.87, "range": "0.68 eV, 55% of their mean size (0.30 eV without RPBE)", "signs": "agree"}, "rates": {"about": "By transition-state theory, at kT/h over the highest in free energy of the top and the two sides, with no tunnelling, diffusion or count of equivalent paths. Where two fragments meet, a constant is per site, and is to be multiplied by both coverages. The adsorbate's atoms vibrate harmonically on a rigid slab, with imaginary modes and those under 50 cm⁻¹ raised to that, which understates the entropy of what is loosely bound.", "°C": [200, 300, 400], "forward": {"rev-vdW-DF2_zero_point_change_to_the_top_eV": -0.22, "rev-vdW-DF2_prefactor_over_the_top_at_300_°C_per_s": "2.5e+12", "log10_rate_constant_per_s": {"rev-vdW-DF2": [10.0, 10.4, 10.8], "r²SCAN+rVV10": [10.5, 10.9, 11.2], "optB88-vdW": [9.5, 10.0, 10.4], "RPBE": [7.7, 8.6, 9.2], "range": [2.8, 2.3, 2.0], "range_without_RPBE": [1.0, 0.9, 0.8]}}, "backward": {"rev-vdW-DF2_zero_point_change_to_the_top_eV": -0.09, "rev-vdW-DF2_prefactor_over_the_top_at_300_°C_per_s": "4.6e+13", "log10_rate_constant_per_s": {"rev-vdW-DF2": [-3.6, -0.5, 1.7], "r²SCAN+rVV10": [-6.1, -2.6, -0.1], "optB88-vdW": [-3.9, -0.8, 1.5], "RPBE": [-1.6, 1.1, 3.1], "range": [4.5, 3.7, 3.2], "range_without_RPBE": [2.5, 2.1, 1.8]}}, "from_the_gas": {"about": "Of an ideal gas that is trapped at every collision, and then either leaves or takes this step, on 15 sites a nm².", "collisions_per_site_and_s_at_10_Pa": [14000.0, 13000.0, 12000.0], "log10_chance_per_collision": {"rev-vdW-DF2": [-0.3, -0.5, -0.7], "r²SCAN+rVV10": [0.0, -0.1, -0.3], "optB88-vdW": [-0.3, -0.6, -0.8], "RPBE": [-7.4, -6.6, -5.9], "range": [7.4, 6.5, 5.6], "range_without_RPBE": [0.3, 0.5, 0.5]}}}, "in_rev-vdW-DF2": {"apart": {"CH3OH*": "O to 1 Al", "CH3O*": "O to 1 Al and 2 Co", "H*": "H to 2 Co"}, "along_the_path": {"before": {"eV_against_the_top_on_the_structures_mesh": -0.44, "parting_O5–H6_Å": 0.98, "bonded": "O to 1 Al"}, "top": {"eV_against_the_top_on_the_structures_mesh": 0.0, "parting_O5–H6_Å": 1.24, "bonded": "O to 1 Al and 1 Co; H to 1 Co"}, "after": {"eV_against_the_top_on_the_structures_mesh": -1.48, "parting_O5–H6_Å": 2.48, "bonded": "O to 2 Al and 1 Co; H to 1 Al and 2 Co"}}, "at_the_top": {"bonds_to_the_slab_Å": {"O5–Al(s)": [1.95], "O5–Co(s)": [2.2], "H6–Co(s)": [1.82]}, "own_bonds_Å": {"C1–H2": 1.1, "C1–H3": 1.1, "C1–H4": 1.1, "C1–O5": 1.45, "O5–H6": 1.24}, "bader_charge_e": -0.43, "bader_charges_e": {"C1": 0.43, "H2": 0.03, "H3": 0.03, "H4": 0.03, "O5": -1.2, "H6": 0.23}, "work_function_eV": {"clean": 5.0, "with_it": 4.31}, "d_band_centre_of_the_bonded_atoms_when_clean_eV": -0.72, "largest_move_of_a_slab_atom_Å": 0.11, "wavenumbers_cm-1": "1129i 77 102 120 174 213 314 333 927 1062 1122 1199 1402 1429 1434 2945 3024 3037", "structure_Å": "C1 0.00 0.00 2.93; H2 -0.79 -0.39 3.58; H3 0.99 -0.36 3.24; H4 -0.01 1.10 2.93; O5 -0.24 -0.45 1.57; H6 0.04 -1.59 1.17; Al(s) -1.47 -0.18 0.07; Co(s) 1.09 -0.29 -0.17; Co(s) -0.56 -2.60 -0.22"}}, "notes": ["No barrier was sought between the gas and its adsorbed state."], "run_times": ["a search for a fragment's poses with the learned potential PET-MAD (70 atoms): 246 s on 16 vCPUs (AMD EPYC).", "a search for a step's saddles with the learned potential PET-MAD (70 atoms): 1,147 s on 16 vCPUs (AMD EPYC).", "rev-vdW-DF2 search for a saddle and its ends in our DFT code, with the learned potential PET-MAD choosing the steps (70 atoms): 1,053 s on 16 vCPUs (AMD EPYC).", "rev-vdW-DF2 relaxation of a slab in our DFT code (64 atoms): 17 s on 16 vCPUs (AMD EPYC).", "rev-vdW-DF2 single point on a slab in our DFT code, with a search for lower electronic states, 3 runs (64 to 70 atoms): 11 to 455 s each on 16 vCPUs (AMD EPYC).", "r²SCAN+rVV10 single point on a slab in our DFT code, with a search for lower electronic states, 2 runs (64 to 70 atoms): 62 to 132 s each on 16 vCPUs (AMD EPYC).", "optB88-vdW single point on a slab in our DFT code, with a search for lower electronic states, 2 runs (64 to 70 atoms): 23 to 25 s each on 16 vCPUs (AMD EPYC).", "RPBE single point on a slab in our DFT code, with a search for lower electronic states, 2 runs (64 to 70 atoms): 15 to 37 s each on 16 vCPUs (AMD EPYC, Intel Xeon).", "searches for saddles and their ends with a learned potential, and not DFT (70 atoms): 20 s on one shared H100.", "rev-vdW-DF2 force constants of an adsorbate by finite differences in our DFT code (70 atoms): 433 s on 16 vCPUs (AMD EPYC)."]}